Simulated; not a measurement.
{"formula": "SnV2WO8", "space_group": "Cmmm", "property": "Mössbauer parameters", "of": {"nucleus": "119Sn"}, "method": {"name": "r²SCAN", "program": "dft", "known_error": "In our tests its isomer shifts missed 27 measured ones by 0.12 mm/s on average, and its splittings were typically a quarter off, and too large for tin(II)."}, "notes": ["The parameters are for atoms at rest. Velocities are for the γ ray of 23.87 keV. They are calculated without the U, on the structure and in the magnetic order that r²SCAN+U gave. The splitting has the sign of eQVzz, for the excited level's tabulated quadrupole moment Q of −132 mb (Stone, IAEA, INDC(NDS)-0833, 2021).", "The hyperfine field rests on the calculated magnetic order, leaves out its orbital and dipolar parts, and isn't given as a value. At Sb in Pd₂MnSb it was 15% too large (Phys. Rev. C 13, OSTI 7362589).", "The isomer shift is against CaSnO₃ or SnO₂, from the density at the nucleus by a straight line that is fitted to the measured shifts of 27 sites. How well it ranks similar crystals hasn't been tested.", "Spin–orbit coupling is left out, which can move the gradients at and beside Sn and W. In our tests it moved some heavy elements' by next to nothing, and Bi's in Bi₂Se₃ by over half.", "The gradients are those of the magnetic state, whose order, uneven filling of the orbitals or slight distortion can give a site a gradient or an asymmetry that the structure's symmetry forbids.", "The remaining notes are on the crystal's structure and ground state.", "In our tests on oxides, the gap in r²SCAN with a U missed measured ones by 0.5 eV on average, and was about as often too wide as too narrow.", "r²SCAN+U can choose the wrong magnetic order, or give one to a crystal that really has none."], "caution": "Some of these results are doubtful; see the notes after them.", "values": {"sites": {"Sn": {"isomer_shift_mm_per_s": 0.31, "quadrupole_splitting_mm_per_s": 1.51, "Vzz_1e21_V_per_m2": -17.8, "asymmetry": 0.36, "Vzz_axis": "along a (towards a neighbouring O)", "contact_hyperfine_field_T": null}}}, "structure": {"cell": {"a": 6.482, "b": 6.604, "c": 6.205}, "sites": [["Sn", "2a", 0, 0, 0], ["V", "4l", 0, 0.5, 0.2509], ["W", "2d", 0, 0, 0.5], ["O", "4g", 0.3065, 0, 0], ["O", "4h", 0.2931, 0, 0.5], ["O", "8n", 0, 0.197, 0.269]], "relaxed_in": "r²SCAN+U (U = 1 eV on V and 3 eV on W)", "starting_structure": "a calculated one from the Alexandria database"}, "ground_state": {"method": "r²SCAN+U", "program": "dft", "energy_above_hull_meV_per_atom": 63, "magnetic_order": "antiferromagnetic"}, "notes_on_the_results": {"notes": ["At Sn the calculation gives a contact hyperfine field of zero.", "By Löwdin's projections, Sn's valence shell holds 0.85 s and 1.44 p electrons, of which the p orbital along the axis of Vzz holds 0.50 electrons, and the two across it 0.47 each on average. These counts move charge from anions to cations, so they compare only between sites with like neighbours, and to about 0.03 electron. In our tests an imbalance of under 0.2 electron followed the gradient poorly. In a few test crystals an s electron was worth about +3.6 mm/s of shift, and a p electron −0.4.", "By the DFT code in r²SCAN the crystal is a metal, with moments of up to 1.45 μB, so these values are of another state than the DFT code's in r²SCAN+U.", "The remaining notes are on the crystal's structure and ground state.", "The electrons with a U may settle in several states, and this is the lowest that a search found in this cell."]}, "run_times": {"this_property": ["r²SCAN single point (24 atoms, 36 k-points, spin-polarised): 38 s on 4 vCPUs (AMD EPYC).", "r²SCAN single point, 2 runs (24 atoms, 320 k-points, spin-polarised): 56 to 93 s each on 16 vCPUs (AMD EPYC).", "r²SCAN single point with electric field gradients, 2 runs (24 atoms, spin-polarised): 56 s (320 k-points) and 84 s (686 k-points) on 16 vCPUs (AMD EPYC).", "Together these used 80 vCPU-minutes."]}}